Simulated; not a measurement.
{"formula": "Nb2MnPt3", "space_group": "Cmmm", "property": "Bader charges", "method": {"name": "r²SCAN, with Bader's analysis of the density", "program": "our DFT code", "known_error": "In our tests on over 100 crystals, our DFT code's and VASP's mean charges of an element differed by 0.01 e in the median, and by about 0.3 e at most, in perchlorates, where our DFT code's match a calculation with all the electrons."}, "notes": ["Sites are numbered by element in the order of the structure's list, and are given only where an element's atoms differ by 0.05 e or more.", "A Bader charge is not an oxidation state: in a salt it's usually smaller, and in an alloy it also counts how the atoms share the space.", "Our own script averages the atoms' charges, and gives any maximum of the density on a bond between two like atoms of a non-metal or metalloid to those atoms.", "Electrons between the atoms, as in an electride, count as an atom's unless the density has a maximum there.", "The values leave out spin–orbit coupling.", "The remaining notes are on the crystal's structure and ground state.", "r²SCAN can give a metal moments that are too large, or that the real one lacks, and can choose the wrong order."], "structure": {"cell": {"a": 3.956, "b": 11.855, "c": 4.007}, "sites": [["Nb", "4i", 0, 0.334, 0], ["Mn", "2a", 0, 0, 0], ["Pt", "2c", 0.5, 0, 0.5], ["Pt", "4j", 0, 0.1655, 0.5]], "relaxed_in": "r²SCAN", "starting_structure": "a calculated one from the Alexandria database"}, "values": {"mean_charges_e": {"Nb": 1.21, "Mn": 0.71, "Pt": -1.04}, "charges_of_unlike_sites_e": {"Pt1": -1.0, "Pt2": -1.07}, "mean_basin_volumes_Å3": {"Nb": 13.1, "Mn": 11.0, "Pt": 18.9}}, "ground_state": {"method": "r²SCAN", "program": "our DFT code", "energy_above_hull_meV_per_atom": 106, "magnetic_order": "antiferromagnetic"}, "run_times": {"this_property": ["Our DFT code, r²SCAN single point with Bader charges (12 atoms, 486 k-points, spin-polarised): 49 s on 16 vCPUs (Intel Xeon)."]}}